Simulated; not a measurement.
{"formula": "Cs3PCl7", "space_group": "P4/mbm", "property": "effective masses", "method": {"name": "r²SCAN+rVV10 without spin–orbit coupling or phonons, as the bare bands' conductivity masses, averaged over each edge's carriers at 300 K", "program": "The DFT code and BoltzTraP2 26.3.1"}, "notes": ["A carrier's mass is the harmonic mean over directions.", "The distance to the next band is the least at one k-point, among the states within 0.1 eV of the edge.", "The moments are held in their order, which a real crystal may have lost at 300 K. Another order, even of nearly the same energy, can halve or double a heavy mass.", "Values are capped at 50 mₑ. A heavier mass is only rough, and the interpolation's noise can make it far too light.", "The remaining notes are on the crystal's structure and ground state.", "r²SCAN+rVV10 can choose the wrong magnetic order, or give one to a crystal that really has none."], "caution": "Some of these results are doubtful; see the notes after them.", "values": {"electron_mass_mₑ": 10, "electron_masses_by_direction_mₑ": {"in the ab plane": 6.8, "along c": "over 50"}, "electron_density_of_states_mass_mₑ": 5.6, "effective_density_of_conduction_states_at_300_K_per_cm3": 3.3e+20, "distance_to_the_next_conduction_band_of_its_spin_eV": 0.0, "hole_mass_mₑ": 17, "hole_masses_by_direction_mₑ": {"in the ab plane": 14, "along c": 31}, "hole_density_of_states_mass_mₑ": 13, "effective_density_of_valence_states_at_300_K_per_cm3": 1.1e+21, "distance_to_the_next_valence_band_of_its_spin_eV": 0.0}, "structure": {"cell": {"a": 9.764, "c": 7.143}, "sites": [["Cs", "2a", 0, 0, 0], ["Cs", "4h", 0.1793, 0.6793, 0.5], ["P", "2d", 0, 0.5, 0], ["Cl", "2b", 0, 0, 0.5], ["Cl", "4g", 0.1641, 0.6641, 0], ["Cl", "8k", 0.383, 0.883, 0.2267]], "relaxed_in": "r²SCAN+rVV10", "starting_structure": "a calculated one from the Alexandria database"}, "ground_state": {"method": "r²SCAN+rVV10", "program": "dft", "energy_above_hull_meV_per_atom": 34, "magnetic_order": "antiferromagnetic"}, "notes_on_the_results": {"notes": ["Electrons: 6.84 mₑ in the ab plane and 200 along c, with a harmonic mean of 10.1. Their density-of-states mass, with all bands and valleys, is 5.62 mₑ. At the edge's own wavevector, the next band of its spin lies 0.10 eV higher. Among the states within 0.1 eV of the edge, that vertical distance falls to zero.", "The gap of these bands, 0.48 eV, is well under HSE06's, 1.02, so their edges may be other states than the real ones, or have other shapes.", "The magnetic cell is twice as large as the crystal's primitive cell. That folds the bands, so the next band can be the same one, brought from another wavevector.", "The remaining notes are on the crystal's structure and ground state.", "In r²SCAN+rVV10, a gap as narrow as this crystal's is often half the real one, or less."], "on_the_method": {"known_error": "We have no test on magnets or on bands as narrow as its electrons' and holes', whose masses depend strongly on the functional, and whose real carriers often hop as small polarons."}}, "run_times": {"this_property": ["r²SCAN+rVV10 single point with band energies, 8 runs (44 atoms, 36 k-points, spin-polarised): from 23 s (bands at 2 k-points) to 3.0 min (bands at 160 k-points) on 16 vCPUs (Intel Xeon), summing to 15 min.", "BoltzTraP2, band interpolation and Boltzmann transport (44 atoms, 8 bands, 70 irreducible k-points): 3 s on 4 vCPUs (AMD EPYC).", "Together these used 4.1 vCPU-hours."]}}